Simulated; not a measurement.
{"film": "amorphous Zn₂SiO₄", "guest": "Ti", "charge": "+1", "method": "Plane-wave PAW DFT in our DFT code, at Γ, in fixed periodic cells with one added atom of the guest. Many starts were proposed by a learned potential, and r²SCAN found every structure here, with a cutoff of 330 eV, coarse grids and a held total spin. Energies are single points at those structures, with a free spin and the program's search for lower electronic states, in r²SCAN, r²SCAN+rVV10 and PBEsol at 570 eV, and in HSE06 and DD-PBE0 at 510 eV. (The cutoffs are smooth, and the program's warnings quote their upper ends, 10% higher.) Another method may prefer another site, spin or path than r²SCAN's. DD-PBE0 is PBE0 with 1/ε∞ of exact exchange, here 0.32. A full shell with a wide gap was tested for a magnetic state only in r²SCAN. There is no spin–orbit coupling, and no thermal or zero-point term. A cell's highest filled and lowest empty Kohn–Sham levels are given where they lie at the guest, shifted for its images, which can put them outside the gap.", "cells": "The film is modelled by 5 periodic cells, with no surface, which were chosen from 8 for a low energy and a wide gap. They were quenched from the melt, with springs to keep hot anions from pairing: 5 by the learned potential NEP89, under 1 GPa, at a median of about 8 K/ps. The learned potential PET-MAD-S 1.6 then annealed each briefly and kept whichever of 320 or more local disturbances lowered it, and r²SCAN+rVV10 relaxed it to zero stress. This record uses 2 of them.", "check_against_measurements": "This film and charge haven't been checked. In the method's main check, which it missed, singly charged ions' barriers in SiO₂ and As₂Se₃ were about a quarter too low. Six looser comparisons were from 56% too low to 31% too high, and four disputed or doubtful measurements were missed by factors of 2 to 9.", "known_errors": "Cells' barriers scatter by a median 21% of their mean. A missed chain leaves a barrier too high, and a missed site too low. Searched twice as hard from another seed, 11 barriers under 2.8 eV moved by a mean of 7% (37% at worst). Higher ones are usually too high: 11 moved by a mean of 12% (39% at worst), mostly downwards. The RPA, at r²SCAN's structures, differed from 113 full shells' barriers by a mean of 4%, and VASP's r²SCAN from 14 barriers by 1%. In cells four times as large, 9 barriers at charge +1 moved by a mean of 1.4%, and 3 other saddles weren't found again. Real films have rarer and deeper traps, and other defects, than a few small cells do.", "film_alone": {"atoms_in_a_cell": {"O": 64, "Si": 16, "Zn": 32}, "density_g_per_cm3": 4.56, "r²SCAN_permittivity_at_Γ_as_a_median_of_three_cells": {"static": 9.92, "optical": 3.15}, "gap_at_Γ_eV": {"r²SCAN": 2.85, "r²SCAN+rVV10": 2.79, "PBEsol": 2.27, "HSE06": 4.15, "DD-PBE0": 5.62}}, "definitions": "A cell's barrier is the highest top on the lowest chain of hops found that takes the guest from its lowest site to a site at least 10 Å away, and counts from the lowest site. The search, in r²SCAN, pulled the guest from the low sites in many directions, ran elastic bands between some of them, converged the saddles that mattered, and relaxed to both sides of each. The other methods were run only at the first site and r²SCAN's one or two highest tops, so they can miss their own highest. It's that atom's own barrier, with no field and no other defect. The charge is the whole cell's, and the barrier has no correction for its images. The film's strain energy is that of its atoms as they stand, with the guest taken away, over the untouched film. Its lasting change compares the last site with the first, each emptied and relaxed. Two of the film's atoms count as bonded up to 0.33 Å over their covalent radii's sum, unless both are Si, Ge, B or P and they share two or more N, O or C neighbours. A bond is listed as broken or made only if their distance also changes by over 0.5 Å, and a metal's contacts with metals, Si or Ge aren't listed.", "this_charge's_mean_energy_over_the_stablest_at_mid-gap_eV": {"r²SCAN": 1.38, "HSE06": 2.21}, "mean_barrier_eV": {"r²SCAN": 3.71, "r²SCAN+rVV10": 3.73, "PBEsol": 3.55, "HSE06": 3.83, "DD-PBE0": 3.87}, "methods_spread_percent_of_r²SCAN's": 9, "methods_agree_on_the_cells'_order": true, "rates": {"about": "log₁₀ of the rate a second of such a move, from each method's mean barrier, with an assumed prefactor of 10¹³ a second, no field, and the film and the charge unchanged. An error of 0.2 eV is 1.5 powers of ten at 400 °C.", "100 °C": {"r²SCAN": -37.1, "r²SCAN+rVV10": -37.4, "PBEsol": -34.9, "HSE06": -38.7, "DD-PBE0": -39.3, "r²SCAN's_slowest_and_fastest_cells": [-39.8, -34.5]}, "400 °C": {"r²SCAN": -14.8, "r²SCAN+rVV10": -14.9, "PBEsol": -13.6, "HSE06": -15.7, "DD-PBE0": -16.0, "r²SCAN's_slowest_and_fastest_cells": [-16.3, -13.3]}}, "by_cell": {"cell 1": {"search": "7 paths that a learned potential proposed, 185 pulls and 13 bands met 176 sites and 44 converged saddles, in 12,623 force calls, of which the last 5,188 gained little or nothing.", "barrier_eV": {"r²SCAN": 3.91, "r²SCAN+rVV10": 3.93, "PBEsol": 3.52, "HSE06": 3.92, "DD-PBE0": 3.97}, "r²SCAN": {"lowest_site": {"film's_bonds_changed": {"broken": {"Zn–O": 7}, "made": {"Zn–O": 4}}, "neighbours_Å": "O 1.85, O 2.06, O 2.08, O 2.08, O 2.27, O 2.70", "guest's_Bader_charge_e": 2.03, "cell's_moment_μB": 1.0, "guest's_Hirshfeld_moment_μB": 0.89, "highest_filled_level": {"over_the_film's_valence_edge_eV": 1.64, "share_on_the_guest": 0.74}, "film's_strain_energy_eV": 7.25, "atoms_within_3.6_Å_of_the_guest_xyz": "O -0.53 0.00 -1.78; O -1.84 -0.65 0.66; O -0.83 1.86 0.43; O 0.33 0.25 2.04; O 1.84 1.33 0.08; O 0.73 -2.55 0.54; Zn -1.85 0.87 1.95; Zn 0.93 2.24 1.77; Zn 2.42 -2.08 -0.37; Si -3.11 -0.96 -0.29; Zn 1.32 -1.94 -2.34; Si -1.19 3.04 -0.63; Si 3.35 0.72 0.28; Si -0.03 -0.55 3.43; Si -0.84 -0.28 -3.36; O 3.42 -0.81 0.76"}, "highest_top": {"distance_from_the_lowest_site_Å": 6.8, "film's_bonds_changed_since_then": {"broken": {"Zn–O": 9}, "made": {"Zn–O": 8}}, "neighbours_Å": "O 1.83, O 1.86, O 1.95, O 2.04", "guest's_Bader_charge_e": 1.92, "cell's_moment_μB": 1.0, "guest's_Hirshfeld_moment_μB": 0.82, "highest_filled_level": {"over_the_film's_valence_edge_eV": 1.41, "share_on_the_guest": 0.73}, "film's_strain_energy_eV": 8.66, "atoms_within_3.6_Å_of_the_guest_xyz": "O -1.26 1.01 0.86; O 1.69 -0.31 -0.71; O -0.87 -0.56 -1.66; O 0.00 -0.92 1.83; Si -1.22 0.15 2.22; Zn 0.77 0.71 -2.43; Zn -0.79 -2.47 -1.13; Zn 2.81 0.54 0.67; O 0.77 -3.05 -0.20; O 0.20 2.43 -2.01; O -2.03 -2.49 0.54; Zn 2.50 -2.03 -0.80; Si -2.04 -0.02 -2.72; O 2.19 0.76 2.49; O 2.70 2.03 -0.53; Zn -0.17 -3.06 1.54"}, "hops": [{"top_eV": 1.81, "neighbours_at_the_top_Å": "O 1.89, O 1.98, O 1.99, O 2.21, Zn 2.99", "next_site_eV": 0.62, "neighbours_there_Å": "O 1.84, O 1.93, O 2.00, O 2.12, Zn 2.85", "guest_moves_Å": 1.5, "film's_largest_move_Å": 1.1, "lesser_sites_passed": 1}, {"top_eV": 3.04, "neighbours_at_the_top_Å": "O 1.86, O 1.89, O 2.05, O 2.30, Zn 2.51", "next_site_eV": 1.46, "neighbours_there_Å": "O 1.79, O 2.01, O 2.02, Zn 2.44, O 2.44", "guest_moves_Å": 2.8, "film's_largest_move_Å": 3.2, "lesser_sites_passed": 7}, {"top_eV": 2.64, "neighbours_at_the_top_Å": "O 1.86, O 1.95, O 1.96, O 2.35, Zn 2.46", "next_site_eV": 1.91, "neighbours_there_Å": "O 1.90, O 1.95, O 1.96, O 2.36, Zn 2.46", "guest_moves_Å": 0.2, "film's_largest_move_Å": 1.0}, {"top_eV": 3.39, "neighbours_at_the_top_Å": "O 1.89, O 2.02, O 2.05, O 2.14, O 2.15, Zn 2.82", "next_site_eV": 0.25, "neighbours_there_Å": "O 1.87, O 1.89, O 2.01, O 2.12, O 2.53", "guest_moves_Å": 2.4, "film's_largest_move_Å": 3.7, "lesser_sites_passed": 3}, {"top_eV": 3.91, "neighbours_at_the_top_Å": "O 1.83, O 1.86, O 1.95, O 2.04", "next_site_eV": 2.35, "neighbours_there_Å": "O 1.89, O 1.92, O 1.99, O 2.11, O 2.19, O 2.25, Zn 2.65", "guest_moves_Å": 3.6, "film's_largest_move_Å": 2.1, "lesser_sites_passed": 2}, {"top_eV": 3.78, "top_is": "the highest point of a pull or a band, as no saddle converged", "neighbours_at_the_top_Å": "O 1.81, O 1.90, O 1.96, O 2.00, O 2.76, O 2.81", "next_site_eV": 1.46, "neighbours_there_Å": "O 1.89, O 1.99, O 2.02, O 2.15, O 2.25, O 2.43", "guest_moves_Å": 3.1, "film's_largest_move_Å": 2.5, "lesser_sites_passed": 1}], "film's_bonds_changed_at_the_end": {"broken": {"Zn–O": 14}, "made": {"Zn–O": 14}}, "lasting_change_in_the_film_eV": 0.04}}, "cell 2": {"search": "5 paths that a learned potential proposed, 553 pulls (8 of them drawing together atoms of the film that had lost a bond) and 16 bands met 382 sites and 56 converged saddles, in 32,072 force calls, of which the last 8,225 gained little or nothing.", "barrier_eV": {"r²SCAN": 3.52, "r²SCAN+rVV10": 3.54, "PBEsol": 3.57, "HSE06": 3.75, "DD-PBE0": 3.77}, "r²SCAN": {"lowest_site": {"film's_bonds_changed": {"broken": {"Zn–O": 45}, "made": {"Zn–O": 37, "Si–O": 1}}, "neighbours_Å": "O 1.89, O 2.04, O 2.06, O 2.15, O 2.16, O 2.25", "guest's_Bader_charge_e": 2.08, "cell's_moment_μB": 1.0, "guest's_Hirshfeld_moment_μB": 0.84, "highest_filled_level": {"over_the_film's_valence_edge_eV": 2.56, "share_on_the_guest": 0.77}, "film's_strain_energy_eV": 8.29, "atoms_within_3.6_Å_of_the_guest_xyz": "O -0.02 1.27 -1.40; O 0.12 1.05 1.75; O -1.98 0.32 0.45; O -0.77 -1.91 -0.61; O 1.69 -0.80 -1.07; O 1.00 -1.13 1.66; Si 1.16 0.14 2.80; Zn -1.74 1.25 2.29; Si -0.97 2.56 -1.62; Zn 0.87 -1.44 -2.71; Si 0.61 -2.70 1.96; Si -3.39 -0.02 -0.31; Si -0.01 -3.35 -0.67; Si 3.30 -0.76 -0.83; O -1.53 3.14 -0.21"}, "highest_top": {"distance_from_the_lowest_site_Å": 3.4, "film's_bonds_changed_since_then": {"broken": {"Zn–O": 9, "Si–O": 1}, "made": {"Zn–O": 11}}, "neighbours_Å": "O 1.83, O 1.83, O 2.01, O 2.18, O 2.56", "guest's_Bader_charge_e": 1.97, "cell's_moment_μB": 1.0, "guest's_Hirshfeld_moment_μB": 0.79, "highest_filled_level": {"over_the_film's_valence_edge_eV": 2.11, "share_on_the_guest": 0.7}, "film's_strain_energy_eV": 9.29, "atoms_within_3.6_Å_of_the_guest_xyz": "O -1.57 -0.91 0.22; O 0.84 -0.75 -1.44; O 1.10 0.31 1.65; O 0.19 2.15 0.31; O -2.00 1.33 -0.90; Si 0.55 1.86 1.88; Si -2.78 0.08 -0.16; Zn 1.24 2.32 -1.41; O 2.71 1.14 -0.73; Si 0.31 -1.45 -2.83; Zn 3.07 -0.74 -0.59; O 0.04 -3.30 0.08; Zn -1.59 0.93 -2.79; Zn 1.65 -1.17 2.68; O -0.76 1.74 2.84; O 0.22 1.62 -3.02; O -1.24 -0.94 -3.11"}, "hops": [{"top_eV": 1.83, "neighbours_at_the_top_Å": "O 1.79, O 1.99, O 2.14, O 2.36, O 2.40, O 2.62", "next_site_eV": 1.47, "neighbours_there_Å": "O 1.79, O 1.99, O 2.02, O 2.15, O 2.28", "guest_moves_Å": 2.2, "film's_largest_move_Å": 1.4, "lesser_sites_passed": 8}, {"top_eV": 3.52, "neighbours_at_the_top_Å": "O 1.83, O 1.83, O 2.01, O 2.18, O 2.56", "next_site_eV": 0.62, "neighbours_there_Å": "O 1.86, O 2.04, O 2.07, O 2.16, O 2.21, O 2.30", "guest_moves_Å": 2.9, "film's_largest_move_Å": 3.3, "lesser_sites_passed": 2}, {"top_eV": 1.87, "neighbours_at_the_top_Å": "O 1.83, O 2.00, O 2.01, O 2.09, O 2.84, Zn 3.17, Zn 3.23", "next_site_eV": 0.79, "neighbours_there_Å": "O 1.86, O 1.98, O 2.12, O 2.14, O 2.25, O 2.58", "guest_moves_Å": 1.3, "film's_largest_move_Å": 2.7, "lesser_sites_passed": 5}, {"top_eV": 1.3, "neighbours_at_the_top_Å": "O 1.85, O 1.95, O 2.07, O 2.10, O 2.35, O 2.66", "next_site_eV": 0.74, "neighbours_there_Å": "O 1.84, O 1.97, O 2.10, O 2.13, O 2.22", "guest_moves_Å": 0.2, "film's_largest_move_Å": 2.0, "lesser_sites_passed": 1}, {"top_eV": 3.49, "neighbours_at_the_top_Å": "O 1.89, O 2.14, O 2.25, O 2.43, Zn 2.69, Zn 3.16", "next_site_eV": 1.59, "neighbours_there_Å": "O 1.93, O 2.00, O 2.05, O 2.10, Zn 2.73", "guest_moves_Å": 3.2, "film's_largest_move_Å": 2.4, "lesser_sites_passed": 1}, {"top_eV": 2.45, "neighbours_at_the_top_Å": "O 1.91, O 1.97, O 2.10, O 2.37, Zn 2.63, O 2.70", "next_site_eV": 1.98, "neighbours_there_Å": "O 1.90, O 1.95, O 2.01, O 2.02, Zn 2.57, Zn 2.64", "guest_moves_Å": 1.7, "film's_largest_move_Å": 0.8}], "film's_bonds_changed_at_the_end": {"broken": {"Zn–O": 19, "Si–O": 1}, "made": {"Zn–O": 22, "Si–O": 1}}, "lasting_change_in_the_film_eV": -2.32}}}, "run_times": ["further relaxations at one charge, in r²SCAN at the searches' cutoff, in our DFT code, 2 runs (113 atoms): 187 to 201 s each on one H100.", "a stretch of the search for hops, in r²SCAN at the searches' cutoff, in our DFT code, 5 runs (113 atoms): 862 to 4,220 s each on one H100.", "searches for saddles and their ends with a learned potential, and not DFT, 4 runs (113 atoms): 740 to 788 s each on one shared H100.", "saddles from proposed paths, in r²SCAN at the searches' cutoff, in our DFT code, 2 runs (113 atoms): 423 to 576 s each on one H100.", "bands that could complete a lower chain, in r²SCAN at the searches' cutoff, in our DFT code (113 atoms): 60 s on one H100.", "single points in r²SCAN, with the search for lower states, in our DFT code, 8 runs (112 to 113 atoms): 187 to 1,219 s each on 8 vCPUs (AMD EPYC 9755).", "single points in r²SCAN, then r²SCAN+rVV10, then PBEsol, with the search for lower states, in our DFT code, 6 runs (113 atoms): 264 to 350 s each on 8 vCPUs (AMD EPYC 9755).", "single points in HSE06, then DD-PBE0, with the search for lower states, in our DFT code, 6 runs (113 atoms): 30 to 52 s each on one H100.", "relaxations of the film with the guest taken out, in r²SCAN at the searches' cutoff, in our DFT code, 2 runs (112 atoms): 546 to 893 s each on 4 vCPUs (AMD EPYC 9755)."]}